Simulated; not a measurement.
{"formula": "CoMnSe2", "space_group": "P-4m2", "property": "dielectric response", "method": {"name": "r²SCAN+U+rVV10 (U = 2.3 eV on Co and 1.7 eV on Mn) finite displacements for the vibrations and the Born charges, by forces and Berry phases, and HSE06 perturbation theory for the electronic permittivity, at 0 K, in its magnetic order", "program": "dft", "known_error": "In our tests of this method on magnetic insulators in which HSE06 gave a value, most of them with a U, the electronic permittivity was typically 5% from the measured one (12 crystals, whose mean errors reached 10%), and the static one typically 7% (15, many measured at room temperature, whose mean errors reached 21%), but no tested crystal was made of layers or chains."}, "notes": ["Perturbation theory here doesn't take r²SCAN with spin, so the electronic permittivity is HSE06's, on the same structure.", "HSE06, or a U, can also open a gap in a crystal that is really a metal, and an insulator's response then doesn't apply to it.", "The indices and the reflectance, at normal incidence, hold well below the gap and above the vibrations, and the polarisability is by Clausius and Mossotti's relation. A single permittivity is a mean over directions, and the single index and the reflectance follow from the mean electronic permittivity. The principal indices are listed lowest first, and the birefringence is their spread.", "Tensors have x along a and y in the plane of a and b, and a Born tensor is that of the atom at its site's listed position, with a row for each direction of the field.", "The listed frequencies are harmonic, at Γ and transverse, with each degenerate set given once. Stability away from Γ wasn't calculated.", "The static permittivity is for a cell that keeps its shape, so it leaves out any part from a piezoelectric strain.", "The remaining notes are on the crystal's structure and ground state.", "Without a U, r²SCAN+rVV10 can turn an insulating sulfide or selenide with moments into a metal, as r²SCAN did GaV₄S₈ in our tests, though most such metals had no gap in HSE06 either.", "r²SCAN+rVV10 can give a metal moments that are too large, or that the real one lacks, and can choose the wrong order.", "r²SCAN puts the magnetic metals Cr, Fe and Co too low in energy beside many of their compounds, so this crystal's energy above the hull may be too high."], "caution": "Some of these results are doubtful; see the notes after them.", "values": {"static_permittivity": 9.45, "electronic_permittivity": 6.53, "ionic_permittivity": 2.92, "refractive_index": 2.56, "principal_refractive_indices": [2.221, 2.708, 2.708], "birefringence": 0.487, "reflectance_below_the_gap": 0.191, "electronic_polarisability_Å3_per_formula_unit": 14.2, "static_permittivity_tensor": [[11.5, 0, 0], [0, 11.5, 0], [0, 0, 5.38]], "electronic_permittivity_tensor": [[7.33, 0, 0], [0, 7.33, 0], [0, 0, 4.93]], "born_charges_e": [{"site": "Co", "mean": 1.78, "tensor": [[2.3, 0, 0], [0, 2.3, 0], [0, 0, 0.72]]}, {"site": "Mn", "mean": 1.65, "tensor": [[1.97, 0, 0], [0, 1.97, 0], [0, 0, 1.01]]}, {"site": "Se", "mean": -1.71, "tensor": [[-1.77, 0, 0], [0, -2.51, 0], [0, 0, -0.87]]}], "infrared_active_frequencies_cm-1": [105, 144, 188, 236, 240], "permittivity_that_each_adds": [0.25, 0.01, 2.07, 0.44, 0.14], "other_optical_frequencies_cm-1": [171], "highest_polar_longitudinal_frequency_cm-1": 256}, "structure": {"cell": {"a": 4.071, "c": 5.292}, "sites": [["Co", "1a", 0, 0, 0], ["Mn", "1b", 0.5, 0.5, 0], ["Se", "2g", 0, 0.5, 0.2631]], "relaxed_in": "r²SCAN+rVV10", "starting_structure": "a calculated one from the Alexandria database"}, "ground_state": {"method": "r²SCAN+rVV10", "program": "dft", "energy_above_hull_meV_per_atom": 111, "magnetic_order": "ferrimagnetic"}, "notes_on_the_results": {"notes": ["In r²SCAN+rVV10 the gap is under 0.3 eV, so the crystal was relaxed again in r²SCAN+U+rVV10, with a U of 2.3 eV on Co and 1.7 eV on Mn. These results are for that crystal, and the structure that is given is the one from which it began. The new cell is 4.4% larger, and its gap on the k-mesh is 1.23 eV.", "Of the 2.92 that the ions add to the mean permittivity, 2.07 comes from the vibration at 188 cm⁻¹ (kinetic energy 66% Co and 34% Se), 0.44 from that at 236 cm⁻¹ (62% Mn and 36% Se) and 0.25 from that at 105 cm⁻¹ (72% Se and 18% Mn). The polar vibrations' mean frequency, weighted by what each adds and taken over inverse squares, is 177 cm⁻¹.", "The lowest optical vibration's kinetic energy is 72% Se and 18% Mn, and the highest one's 42% Se, 30% Mn and 28% Co.", "The crystal has no gap in r²SCAN+rVV10, and a separate run found one of 1.20 eV in HSE06.", "Where the gap without exact exchange is narrow or closed, as it is here, HSE06's electronic permittivity can be far off.", "For comparison, the crystal was relaxed again and calculated wholly in PBEsol, with a U of 3.32 eV on Co and 3.9 eV on Mn, without dispersion forces. Against the new cell's, its volume there is 0.3% larger. Its gap on the k-mesh is then 0.67 eV. That gives a mean electronic permittivity of 8.31 and a static one of 11.1, with the lowest vibration at 98 cm⁻¹. That relaxation, and any run in PBEsol with phonons or Berry phases, count in this record's times, but not in its values.", "The remaining notes are on the crystal's structure and ground state.", "The crystal's relaxation moved far from the starting structure.", "Another structure of this formula, one from the Materials Project in space group P-3m1, lies 41 meV per atom below the crystal."]}, "run_times": {"this_property": ["r²SCAN+U+rVV10 single point, 4 runs (4 atoms, spin-polarised): from 6 s (96 k-points) to 7 s (54 k-points, light settings) on 4 vCPUs (Intel Xeon), summing to 26 s.", "r²SCAN+U+rVV10 search for the lowest filling of the orbitals, 2 runs (4 atoms, 32 k-points, spin-polarised, light settings): 8 to 19 s each on 4 vCPUs (Intel Xeon).", "r²SCAN+U+rVV10 relaxation (4 atoms, 200 k-points, spin-polarised, 8 steps): 25 s on 4 vCPUs (Intel Xeon).", "r²SCAN+U+rVV10 relaxation (4 atoms, 392 k-points, spin-polarised, 2 steps): 6 s on 16 vCPUs (Intel Xeon).", "r²SCAN+U+rVV10 single point with band energies, 3 runs (4 atoms, 392 k-points, spin-polarised): from 13 s (bands at 6 k-points) to 17 s (bands at 91 k-points) on 4 vCPUs (Intel Xeon), summing to 45 s.", "r²SCAN+U+rVV10 finite-difference Γ-point phonons with their ground state (4 atoms, 150 k-points, spin-polarised): 51 s on 16 vCPUs (Intel Xeon).", "r²SCAN+U+rVV10 single point with Berry-phase polarisation, 8 runs (4 atoms, 294 k-points, spin-polarised): 12 to 41 s each on 4 vCPUs (Intel Xeon), summing to 2.9 min.", "HSE06 single point (4 atoms, 48 k-points, spin-polarised): 29 s on 16 vCPUs (Intel Xeon).", "HSE06 DFPT permittivity and Born charges with their ground state (4 atoms, 48 k-points, further k-points of its own for the field's response, spin-polarised): 6.2 min on 16 vCPUs (Intel Xeon).", "PBEsol+U single point, 5 runs (4 atoms, spin-polarised): from 5 s (96 k-points) to 10 s (512 k-points) on 4 vCPUs (Intel Xeon), summing to 32 s.", "PBEsol+U search for the lowest filling of the orbitals, 2 runs (4 atoms, 32 k-points, spin-polarised, light settings): 3 to 10 s each on 4 vCPUs (Intel Xeon).", "PBEsol+U relaxation, 2 runs (4 atoms, spin-polarised): 13 s (392 k-points, 2 steps) and 18 s (192 k-points, 8 steps) on 4 vCPUs (Intel Xeon).", "PBEsol+U single point with band energies, 3 runs (4 atoms, 392 k-points, spin-polarised): from 9 s (bands at 34 k-points) to 13 s (bands at 141 k-points) on 4 vCPUs (Intel Xeon), summing to 31 s.", "PBEsol+U DFPT Γ-point phonons, permittivity and Born charges with their ground state (4 atoms, 256 k-points, further k-points of its own for the field's response, spin-polarised): 34 s on 16 vCPUs (Intel Xeon).", "Together these used 2.6 vCPU-hours."]}}